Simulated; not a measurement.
{"formula": "FeTh2S5", "space_group": "C2/c", "property": "electronic permittivity and Born charges", "method": {"name": "HSE06 perturbation theory, with the ions held, on the structure from r²SCAN, in its magnetic order", "program": "dft", "known_error": "In our tests of HSE06 on 15 magnetic insulators, beside four in which it gave no value or didn't finish, the electronic permittivity was typically 6% from the measured one, and no crystal's mean error was much over 10%, except in two compounds of Eu, whose values were 20 and 51% too high."}, "notes": ["The indices and the reflectance, at normal incidence, hold well below the gap and above the vibrations, and the polarisability is by Clausius and Mossotti's relation. A single permittivity is a mean over directions, and the single index and the reflectance follow from the mean electronic permittivity. The principal indices are listed lowest first, and the birefringence is their spread.", "Tensors have x along a and y in the plane of a and b, and a Born tensor is that of the atom at its site's listed position, with a row for each direction of the field. An element's sites are numbered in the structure's order.", "The structure's stability wasn't tested in HSE06.", "The values leave out spin–orbit coupling.", "The remaining notes are on the crystal's structure and ground state.", "r²SCAN can choose the wrong magnetic order, or give one to a crystal that really has none."], "caution": "Some of these results are doubtful; see the notes after them.", "structure": {"cell": {"a": 15.027, "b": 6.45, "c": 7.192, "beta": 97.11}, "sites": [["Fe", "4c", 0.25, 0.25, 0], ["Th", "8f", 0.1066, 0.2221, 0.5776], ["S", "4e", 0, 0.0734, 0.25], ["S", "8f", 0.0914, 0.3729, 0.9331], ["S", "8f", 0.2211, 0.0733, 0.3103]], "relaxed_in": "r²SCAN", "starting_structure": "a calculated one from the Materials Project"}, "values": {"electronic_permittivity": 7.7, "refractive_index": 2.77, "principal_refractive_indices": [2.733, 2.772, 2.817], "birefringence": 0.083, "reflectance_below_the_gap": 0.221, "electronic_polarisability_Å3_per_formula_unit": 28.5, "electronic_permittivity_tensor": [[7.84, 0, 0.12], [0, 7.47, 0], [0.12, 0, 7.77]], "born_charges_e": [{"site": "Fe", "mean": 2.12, "tensor": [[2.32, -0.38, 0.06], [-0.22, 1.98, -0.13], [0.1, -0.08, 2.07]]}, {"site": "Th", "mean": 5.82, "tensor": [[5.68, 0.14, 0.09], [0.19, 5.68, 0.44], [0.04, -0.1, 6.09]]}, {"site": "S1", "mean": -2.81, "tensor": [[-2.58, 0, -0.39], [0, -2.4, 0], [-0.53, 0, -3.44]]}, {"site": "S2", "mean": -2.8, "tensor": [[-2.76, 0.09, 0.03], [0.07, -2.96, -0.95], [0.09, -1.11, -2.68]]}, {"site": "S3", "mean": -2.67, "tensor": [[-2.79, -0.56, 0.05], [-0.62, -2.51, -0.28], [0.08, -0.21, -2.72]]}]}, "ground_state": {"method": "r²SCAN", "program": "dft", "energy_above_hull_meV_per_atom": 20, "magnetic_order": "antiferromagnetic"}, "notes_on_the_results": {"notes": ["Where the gap without exact exchange is narrow or closed, as it is here, HSE06's electronic permittivity can be far off.", "The remaining notes are on the crystal's structure and ground state.", "Without a U, the gap in r²SCAN of a compound with moments on an open d shell can be several times too narrow."]}, "run_times": {"this_property": ["HSE06 single point (16 atoms, 30 k-points, spin-polarised): 2.1 min on 16 vCPUs (Intel Xeon).", "HSE06 DFPT permittivity and Born charges with their ground state (16 atoms, 30 k-points, further k-points of its own for the field's response, spin-polarised): 13 min on 32 vCPUs (Intel Xeon).", "Together these used 7.7 vCPU-hours."]}}